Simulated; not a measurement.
{"formula": "AlF3", "space_group": "R-3c", "property": "point defect", "of": {"defect": "interstitial Cu"}, "method": {"name": "HSE06 supercell at one k-point, with the atoms relaxed from where r²SCAN left them after a search in PBEsol, and corrected for its size, with r²SCAN's changes of energy in a larger supercell of 152 atoms", "program": "VASP 6.6.1, with our DFT code for the band gap and the permittivities, and pydefect 0.10.1 for the correction", "known_error": "This sort of defect wasn't checked systematically, but donors' levels deeper than 0.1 eV were 0.3 eV from measured ones on average, and anion vacancies' 0.5 eV; those tests had no larger supercell and no relaxation in the hybrid."}, "notes": ["Charges from +3 to −1 were calculated, in a supercell of 64 atoms whose images lie 9.8 Å apart. There, at one mean-value k-point, away from Γ, VASP relaxed 14 defect structures with PBEsol, and then, with r²SCAN, the best at each charge that the defect held. A relaxation stops, often at its first step in the second functional, once it is predicted to gain under 4 meV more in the first or 8 meV in the second, and that gain is counted. One that runs out of steps may have up to 50 meV left. The size correction (after Kumagai and Oba) uses a static permittivity of 4.7 to 4.9 by axis.", "Where Cu has a partly filled d or f shell, its levels are less sure, since its starting structures and spins are r²SCAN's, and a hybrid too can misplace such a shell.", "Each charge's spin was chosen in PBEsol, at a k-point that splits degenerate levels, so a higher one may be the true one. Only the nearest neighbours are listed, so longer bonds may be left out.", "The remaining notes are on the crystal's structure and ground state.", "The gap of a halide in r²SCAN is typically 25 to 35% too narrow, by our tests."], "caution": "Some of these results are doubtful; see the notes after them.", "structure": {"cell": {"a": 4.884, "c": 12.482}, "sites": [["Al", "6b", 0, 0, 0], ["F", "18e", 0.4136, 0, 0.25]], "relaxed_in": "r²SCAN", "starting_structure": "a measured one from the Crystallography Open Database"}, "values": {"host_band_gap_eV": 10.52, "stable_charges": [2, 1, 0, -1], "transition_levels": [{"charges": "+2/+1", "above_valence_band_eV": 2.88, "below_conduction_band_eV": 7.64}, {"charges": "+1/0", "above_valence_band_eV": 9.01, "below_conduction_band_eV": 1.51}, {"charges": "0/-1", "above_valence_band_eV": 9.28, "below_conduction_band_eV": 1.24}], "capture_of_a_carrier": {"charge_before": 2, "captures": "electron", "zero_phonon_line_eV": 7.64, "relaxation_energy_eV": 2.02, "mean_phonon_energy_meV": 61, "huang_rhys_factor": 33.3, "classical_barrier_to_nonradiative_capture_eV": 3.91, "emission_peak_if_radiative_eV": 5.62, "emission_width_at_300_K_eV": 0.91}}, "ground_state": {"method": "r²SCAN", "program": "our DFT code", "energy_above_hull_meV_per_atom": 0, "magnetic_order": "none"}, "notes_on_the_results": {"notes": ["VASP then relaxed the perfect cell and five of the defect's structures in HSE06, on the same lattice. The perfect cell's atoms moved by up to 0.01 Å, which gained 0.01 eV, and the defect's structures were given the same moves beforehand. The valence-band top is the perfect cell's highest level, moved by r²SCAN's step from its k-point to the true top. The gap of 10.52 eV is HSE06's by our DFT code on r²SCAN's structure, plus the 0.01 eV by which relaxing widened it at the cell's k-point.", "With r²SCAN, VASP also relaxed the states that are stable or nearly so in a larger supercell, of 152 atoms whose images lie 12.5 Å apart, and corrected them likewise. That changed their energies by −0.02 eV at +2, 0.00 eV at +1, −0.08 eV at 0 and −0.13 eV at −1. HSE06 wasn't run in that cell, and its energies at those charges are given the same changes.", "As the Fermi level rises through the gap, the defect's charge goes from +2 to +1, then 0, then −1. (+2/+1) lies 2.88 eV above the valence-band top and 7.64 eV below the conduction-band bottom. (+1/0) lies 9.01 eV above the valence-band top and 1.51 eV below the conduction-band bottom. (0/−1) lies 9.28 eV above the valence-band top and 1.24 eV below the conduction-band bottom.", "Counting from the valence-band top, the study from r²SCAN's energies, in HSE06's gap of 10.51 eV on r²SCAN's structure, has (+2/+1) at 2.84 eV; (+1/0) at 8.91 eV; (0/−1) at 9.23 eV.", "At a charge of +1, it has 9 F at 2.08 to 2.52 Å. At a charge of 0, with one unpaired electron and 57% of the atoms' spin on one Cu, it has 9 F at 2.25 to 2.63 Å. At a charge of +2, with one unpaired electron and 87% of the atoms' spin on one Cu, it has 6 F at 1.94 to 2.16 Å. At a charge of −1, it has 6 F at 2.33 to 2.68 Å and 1 Al at 2.37 Å.", "The defect's own relaxation in HSE06 gained 0.12 eV at +3, 0.02 eV at +2, 0.01 eV at +1, 0.00 eV at 0 and 0.01 eV at −1.", "At a charge of +2 the defect can capture an electron from the conduction-band bottom, which frees 7.64 eV. The atoms then move, by 4.1 amu^½ Å in mass-weighted distance, and give 2.02 eV to phonons, so the emission peaks at 5.62 eV. Of that relaxation, 0.71 eV is the correction for the cell's size, mostly for the ions' polarisation beyond it. The motion and its forces are only those within the cell. By the forces that set off that motion, the phonons' mean energy is 61 meV, and so the Huang–Rhys factor is 33. That makes the band 0.82 eV wide at half its height in the cold, and 0.91 eV at 300 K. The two states' parabolas cross 3.9 eV up, which is the classical barrier to capture without light. Any error in HSE06's gap passes into these energies. Stiff modes rule the phonons' mean energy, so the Huang–Rhys factor is a lower bound. In our one test, HSE06 put the emission of C in GaN 0.6 eV too low.", "HSE06 often makes so wide a gap too narrow, by a few tenths of an eV or, in the widest, by over 2 eV, so levels may lie further from one edge or both than is given, and one just inside the true gap may be missed."]}, "run_times": {"this_property": ["Our DFT code, r²SCAN single point (8 atoms, 5×5×5 k-mesh): 4 s on 4 vCPUs (AMD EPYC).", "Our DFT code, HSE06 single point with band energies (8 atoms, 4×4×4 k-mesh, bands at 1 k-point): 8 s on 16 vCPUs (AMD EPYC).", "Our DFT code, r²SCAN single point with band energies (8 atoms, 6×6×6 k-mesh, bands at 4 k-points): 4 s on 4 vCPUs (AMD EPYC).", "Our DFT code, r²SCAN DFPT Γ-point phonons, permittivity and Born charges with their ground state (8 atoms, 5×5×5 k-mesh, 5×5×5 k-mesh for the density and further k-points of its own for the field's response): 8 s on 16 vCPUs (AMD EPYC).", "pydefect, finite-size charge corrections, 25 runs: 2 to 3 s each on 4 vCPUs, summing to 52 s.", "Its runs, timed or not, include those on the perfect crystal, and the semilocal search for the defect's structures."]}}